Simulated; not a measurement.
{"step": "Rh(CH2CHCH2)3* + H* → Rh(CH2CHCH2)2* + CH3CHCH2*", "face": "MnP-type RhSi(011)", "about": "Part of a network of reactions for the thermal atomic layer deposition of RhSi on itself. The slab was cut from the crystal at rev-vdW-DF2's lattice (a = 5.570, b = 3.107, c = 6.393 Å), and is 7.0 Å thick, with its lowest 50% of atoms held and Si outermost. In rev-vdW-DF2 it had the lowest surface energy of 38 endings of 9 low-index faces that aren't polar, each in its smallest cell, at chemical potentials midway between those of the film's equilibria with its two neighbouring solids. In rev-vdW-DF2's tests of this slab with Cl, CO and an adatom, a finer k-mesh than the energies' moved an energy of adsorption by up to 0.02 eV (1.2%), and more held layers by 0.05 eV (3.8%), where the percentages are of those energies' mean size. The film is taken to be this form of the crystal, though it may grow in another, or be amorphous.", "method": "Plane-wave PAW DFT in our DFT code. rev-vdW-DF2 made the structures and vibrations, from starts that learned potentials proposed, and r²SCAN+rVV10, optB88-vdW and RPBE are single points on those structures. optB88-vdW is close kin to rev-vdW-DF2, so their agreement shows little, and RPBE has no dispersion, so it binds large fragments too weakly. A star marks what is adsorbed. Each fragment is alone in its cell on a clean face, where a film that grows is crowded and rough. Energies are electronic, with no zero-point energy unless they say so. The slab is Rh48Si48, with its lowest 48 atoms held, in a cell of 1.58 nm² by 27.5 Å, with a dipole correction. Its k-mesh is 2×2 shifted for structures and 2×2 shifted for energies, which are extrapolated from a Gaussian smearing of 0.2 eV. Each energy had a search for lower electronic states. rev-vdW-DF2's also tested for a magnet, and the other methods have spin only where it found one. Wavenumbers are with the slab held still, so by the reduced mass the stretch of a bond to one of its atoms is too low, by up to about half where that atom is much the lighter. Reactants and products are each at their lowest found, and apart, from runs that aren't among those timed here. For a metal complex that any cycle doses, a whole silane, H2, O2, O3 and N2O, that is only among the forms in which it lands from the gas. Atoms count as bonded within 1.22 times the sum of their covalent radii plus 0.1 Å, and hollows of different stacking aren't told apart.", "search": "The learned potential PET-MAD began 64 scans, and refined the lowest. Another learned potential climbed from 32 copies of the lowest tops. DFT tried 2 of the lowest paths, and a lower one may exist. Moves between sites and conformers are taken to be faster than the step. One calculator jumped between all these structures, which is the likely cause of any warning on its trajectory's energy.", "known_errors": ["Against 15 barriers of small molecules on Ru, Rh, Ir and NiAl, derived from measurements (three are those of functionals that match molecular beams, one of them RPBE), the mean absolute error was 0.41 eV (46% of the mean size) in rev-vdW-DF2, 0.50 (55%) in r²SCAN+rVV10, 0.35 (39%) in optB88-vdW and 0.16 (18%) in RPBE. On average rev-vdW-DF2 put the 7 from the gas 0.56 eV (77%) too low, the 5 splittings on the surface 0.29 eV (31%) too low and the 3 recombinations 0.28 eV (22%) too high. In rev-vdW-DF2, 29 differences between them of over 0.2 eV (0.87 on average) were 58% off, and 86% had the right sign. So rev-vdW-DF2 missed our pass mark (0.2 eV and 25%, with differences under 50% off and 85% right in sign). RPBE met it. Trends between faces are barely tested. No measured case had a halogen, a precursor or a large ligand, or was on Mo or a silicide.", "In all 26 whole reactions that were checked against tabulated enthalpies (of metal halides, carbonyls and RuO₄), all four methods put the way from the gaseous precursor to the film too far uphill, by a mean 1.6 to 1.9 eV a molecule (47% to 57% of the mean size). Their spread doesn't show this error, and how it's shared among the steps is unknown.", "A random 162 steps were searched again on PET-MAD alone, about three times as hard and from another seed. In rev-vdW-DF2 its top was over 0.1 eV lower (about 14% of a typical barrier) in 24, and that much higher in 11. Only 10 of the lower ones were converged saddles that lead to the products, and those were at most 0.5 eV lower.", "As a test of the program alone, VASP made r²SCAN+rVV10 single points on the same structures for 1099 steps of smaller fragments without spin. Its barriers differed from our DFT code's by a mean 0.004 eV (0.6% of their mean size), and by at most 0.03."], "outcome": "The top is a saddle that was converged on DFT's forces, with a negative curvature along its mode. DFT relaxations from its two sides gave the structures before and after it. Those could stop at 0.05 eV/Å, so either may be a shelf and no true minimum. It's the highest point of a path of several stages, not all of which DFT followed.", "top_above_the_reactants_eV": {"r²SCAN+rVV10": 1.14, "optB88-vdW": 1.05, "RPBE": 0.91}, "reaction_energy_eV": {"rev-vdW-DF2": -2.28, "r²SCAN+rVV10": -2.39, "optB88-vdW": -2.2, "RPBE": -1.66, "range": "0.73 eV, 34% of their mean size (0.19 eV without RPBE)", "signs": "agree"}, "rates": {"about": "By transition-state theory, at kT/h over the highest in free energy of the top and the two sides, with no tunnelling, diffusion or count of equivalent paths. Where two fragments meet, a constant is per site, and is to be multiplied by both coverages. The adsorbate's atoms vibrate harmonically on a rigid slab, with imaginary modes and those under 50 cm⁻¹ raised to that, which understates the entropy of what is loosely bound.", "°C": [200, 300, 400], "forward": {"rev-vdW-DF2_zero_point_change_to_the_top_eV": 0.0, "rev-vdW-DF2_prefactor_over_the_top_at_300_°C_per_s": "3.1e+13", "log10_rate_constant_per_s": {"rev-vdW-DF2": [2.9, 4.8, 6.1], "r²SCAN+rVV10": [1.2, 3.4, 4.9], "optB88-vdW": [2.2, 4.2, 5.6], "RPBE": [3.7, 5.4, 6.7], "range": [2.5, 2.0, 1.8], "range_without_RPBE": [1.7, 1.4, 1.2]}}, "backward": {"rev-vdW-DF2_zero_point_change_to_the_top_eV": -0.11, "rev-vdW-DF2_prefactor_over_the_top_at_300_°C_per_s": "2.4e+14", "log10_rate_constant_per_s": {"rev-vdW-DF2": [-19.3, -13.4, -9.2], "r²SCAN+rVV10": [-22.2, -15.7, -11.2], "optB88-vdW": [-19.2, -13.3, -9.1], "RPBE": [-11.9, -7.2, -4.0], "range": [10.3, 8.5, 7.2], "range_without_RPBE": [3.0, 2.4, 2.1]}}}, "in_rev-vdW-DF2": {"apart": {"Rh(CH2CHCH2)3*": "C to 1 Si (×2)", "H*": "H to 1 Si", "Rh(CH2CHCH2)2*": "Rh to 4 Rh and 2 Si; C to 1 Si (×2)", "CH3CHCH2*": "C to 1 Si (×2)"}, "along_the_path": {"before": {"eV_against_the_top_on_the_structures_mesh": -0.83, "parting_Rh1–C5_Å": 2.11, "forming_C7–H26_Å": 1.1, "bonded": "C to 1 Si"}, "top": {"eV_against_the_top_on_the_structures_mesh": 0.0, "parting_Rh1–C5_Å": 2.95, "forming_C7–H26_Å": 1.21, "bonded": "C to 1 Si; C to 1 Rh"}, "after": {"eV_against_the_top_on_the_structures_mesh": -0.01, "parting_Rh1–C5_Å": 3.28, "forming_C7–H26_Å": 1.2, "bonded": "C to 1 Si; C to 1 Rh"}}, "at_the_top": {"bonds_to_the_slab_Å": {"C2–Si(s)": [1.91], "C5–Rh(s)": [2.4]}, "own_bonds_Å": {"C2–C5": 1.5, "C5–C7": 1.47, "Rh1–C10": 2.18, "Rh1–C13": 2.12, "C10–C13": 1.42, "Rh1–C15": 2.18, "C13–C15": 1.42, "Rh1–C18": 2.17, "Rh1–C21": 2.12, "C18–C21": 1.42, "Rh1–C23": 2.17, "C21–C23": 1.42, "Rh1–H26": 1.84, "C7–H26": 1.21}, "bader_charge_e": -0.5, "bader_charges_e": {"Rh1": 0.4, "C2": -0.61, "C5": -0.1, "C7": -0.02, "C10": -0.12, "C13": -0.08, "C15": -0.1, "C18": -0.1, "C21": -0.08, "C23": -0.12}, "work_function_eV": {"clean": 4.84, "with_it": 4.28}, "d_band_centre_of_the_bonded_atoms_when_clean_eV": -2.07, "largest_move_of_a_slab_atom_Å": 0.21, "wavenumbers_cm-1": "40i 25 33 39 64 78 91 107 122 130 141 150 213 346 353 359 360 371 386 387 397 460 512 570 585 698 706 719 722 732 778 843 862 889 890 896 902 905 916 920 932 953 993 1001 1041 1110 1147 1172 1181 1203 1205 1254 1320 1352 1369 1374 1382 1399 1449 1456 1466 1469 1854 2937 2949 2983 3004 3007 3011 3021 3024 3027 3029 3067 3091 3103 3108 3110", "structure_Å": "Rh1 0.00 0.00 4.30; C2 2.66 -0.51 2.00; H3 3.17 -1.32 2.55; H4 2.83 0.45 2.50; C5 1.21 -0.83 1.74; H6 0.58 0.04 1.53; C7 0.55 -1.96 2.41; H8 1.21 -2.82 2.59; H9 -0.40 -2.27 1.97; C10 -1.37 1.59 3.73; H11 -1.07 2.23 2.89; H12 -1.62 2.12 4.65; C13 -1.92 0.31 3.47; H14 -2.03 -0.04 2.43; C15 -2.08 -0.59 4.55; H16 -2.36 -0.21 5.54; H17 -2.37 -1.62 4.35; C18 0.90 -0.83 6.09; H19 1.03 -1.92 6.15; H20 0.34 -0.39 6.92; C21 1.83 -0.06 5.35; H22 2.66 -0.54 4.82; C23 1.52 1.31 5.13; H24 1.02 1.89 5.91; H25 2.13 1.89 4.44; H26 0.24 -1.65 3.53; Si(s) 3.31 -0.50 0.21; Rh(s) 1.20 -1.68 -0.50"}}, "notes": ["Rh(CH2CHCH2)3* is taken as it lands from the gas, with no full bond from its Rh to the slab. A form with one may be much lower, and may be the one in which it lands on another face."], "run_times": ["a search for a fragment's poses with the learned potential PET-MAD (121 atoms): 982 s on 16 vCPUs (AMD EPYC).", "a search for a step's saddles with the learned potential PET-MAD (122 atoms): 4,135 s on 16 vCPUs (AMD EPYC).", "rev-vdW-DF2 search for a saddle and its ends in our DFT code, with the learned potential PET-MAD choosing the steps (122 atoms): 10,739 s on 16 vCPUs (AMD EPYC).", "rev-vdW-DF2 relaxation of a slab in our DFT code (96 atoms): 34 s on 16 vCPUs (AMD EPYC).", "rev-vdW-DF2 single point on a slab in our DFT code, with a search for lower electronic states, 3 runs (96 to 122 atoms): 38 to 483 s each on 16 vCPUs (AMD EPYC).", "r²SCAN+rVV10 single point on a slab in our DFT code, with a search for lower electronic states, 2 runs (96 to 122 atoms): 191 to 315 s each on 16 vCPUs (AMD EPYC, Intel Xeon).", "optB88-vdW single point on a slab in our DFT code, with a search for lower electronic states, 2 runs (96 to 122 atoms): 39 to 64 s each on 16 vCPUs (AMD EPYC).", "RPBE single point on a slab in our DFT code, with a search for lower electronic states, 2 runs (96 to 122 atoms): 37 to 142 s each on 16 vCPUs (AMD EPYC, Intel Xeon).", "searches for saddles and their ends with a learned potential, and not DFT (122 atoms): 38 s on one shared H100.", "rev-vdW-DF2 force constants of an adsorbate by finite differences in our DFT code, 5 runs (122 atoms): 733 to 3,339 s each on 16 vCPUs (AMD EPYC, Intel Xeon)."]}